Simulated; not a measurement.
{"series": "Core levels of the products of the adsorption of NH on hydroxylated amorphous oxides", "what_changes": "the oxide", "about": "These values are gathered from the members' own records, and the series may have further members that aren't given here. A pair of members is compared in the methods that have both. The methods disagree on it if two put it in opposite orders, each by more than any stated margin, and it's otherwise too close to tell if one is within that margin. Signs are counted likewise. A percentage is null where the mean size is within the margin. Agreement between methods doesn't show that they're right.", "quantities": [{"quantity": "N 1s binding energy from the clean face's vacuum level, in eV", "methods_and_checks": ["Plane-wave PAW DFT in VASP 6.6.1, as the difference of total energies with and without a core hole, corrected on a surface for the hole's periodic images. Each functional takes the same structure, which r²SCAN+rVV10 in our DFT code relaxed, mostly from a learned potential's proposal. Each element's binding energies are tied to one measured line, so the functionals' agreement on their size shows little, and it's their changes between members that test them. The runs have a frozen core, and on our test molecules r²SCAN's 2p shifts of Al, Si, P and S were on average 6 to 7% larger than all-electron PySCF's, by up to 0.6 eV, and some metals' were off by as large a share or more. A small shift whose initial- and final-state parts nearly cancel can be off by a larger one. A member with unlike atoms of an element gives the sort that its note names. Unless the quantity names an element, that atom can be of another element from one member to the next, as the one that binds comes first. Outside metals each face has its own zero, its vacuum level, so a change of binding energy between faces includes that of their potentials, and spectra wouldn't show it as it stands. Members can differ in their site and coverage, and their own records have the known errors."], "members": [{"member": "amorphous Al₂O₃ with 7.2 OH per nm²", "note": "1s of N in NH2, bonded to 2 H, and to O of the surface", "r²SCAN": 405.97, "HSE06": 406.01, "PBEsol": 405.99}, {"member": "amorphous SiO₂ with 4.1 OH per nm²", "note": "1s of N in NH2, bonded to 2 H, and to O of the surface; its sort is unchecked against measurements", "r²SCAN": 407.05, "HSE06": 407.14, "PBEsol": 407.01}], "agreement": {"margin": 0.1, "all methods": {"on_each_member's_sign": {"agree": 2, "disagree": 0}, "on_each_pair's_order": {"agree": 1, "disagree": 0}}, "HSE06 against r²SCAN": {"on_each_member's_sign": {"agree": 2, "disagree": 0}, "on_each_pair's_order": {"agree": 1, "disagree": 0}, "mean_difference": 0.065, "mean_absolute_difference_as_percent_of_the_mean_size": 0.0, "mean_absolute_difference_in_changes_between_members_as_percent_of_their_mean_size": 4.6}, "PBEsol against r²SCAN": {"on_each_member's_sign": {"agree": 2, "disagree": 0}, "on_each_pair's_order": {"agree": 1, "disagree": 0}, "mean_difference": -0.01, "mean_absolute_difference_as_percent_of_the_mean_size": 0.0, "mean_absolute_difference_in_changes_between_members_as_percent_of_their_mean_size": 5.6}}}, {"quantity": "shift from the substrate's own line, of a surface atom that the species has changed, in eV", "methods_and_checks": ["Plane-wave PAW DFT in VASP 6.6.1, as the difference of total energies with and without a core hole, corrected on a surface for the hole's periodic images. Each functional takes the same structure, which r²SCAN+rVV10 in our DFT code relaxed, mostly from a learned potential's proposal. Each element's binding energies are tied to one measured line, so the functionals' agreement on their size shows little, and it's their changes between members that test them. The runs have a frozen core, and on our test molecules r²SCAN's 2p shifts of Al, Si, P and S were on average 6 to 7% larger than all-electron PySCF's, by up to 0.6 eV, and some metals' were off by as large a share or more. A small shift whose initial- and final-state parts nearly cancel can be off by a larger one. A member with unlike atoms of an element gives the sort that its note names. Unless the quantity names an element, that atom can be of another element from one member to the next, as the one that binds comes first. Outside metals each face has its own zero, its vacuum level, so a change of binding energy between faces includes that of their potentials, and spectra wouldn't show it as it stands. Members can differ in their site and coverage, and their own records have the known errors."], "members": [{"member": "amorphous Al₂O₃ with 7.2 OH per nm²", "note": "1s of surface O bonded to Al, and to N of the species", "r²SCAN": 0.85, "HSE06": 0.89, "PBEsol": 0.96}, {"member": "amorphous SiO₂ with 4.1 OH per nm²", "note": "1s of surface O bonded to Si, and to N of the species; its sort is unchecked against measurements", "r²SCAN": 0.75, "HSE06": 0.8, "PBEsol": 0.88}], "agreement": {"margin": 0.1, "all methods": {"on_each_member's_sign": {"agree": 2, "disagree": 0}, "on_each_pair's_order": {"agree": 0, "disagree": 0, "too_close_to_tell": 1}}, "HSE06 against r²SCAN": {"on_each_member's_sign": {"agree": 2, "disagree": 0}, "on_each_pair's_order": {"agree": 0, "disagree": 0, "too_close_to_tell": 1}, "mean_difference": 0.045, "mean_absolute_difference_as_percent_of_the_mean_size": 5.6, "mean_absolute_difference_in_changes_between_members_as_percent_of_their_mean_size": null}, "PBEsol against r²SCAN": {"on_each_member's_sign": {"agree": 2, "disagree": 0}, "on_each_pair's_order": {"agree": 0, "disagree": 0, "too_close_to_tell": 1}, "mean_difference": 0.12, "mean_absolute_difference_as_percent_of_the_mean_size": 15.0, "mean_absolute_difference_in_changes_between_members_as_percent_of_their_mean_size": null}}}]}